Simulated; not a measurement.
{"formula": "ScRhZn4", "space_group": "F-43m", "property": "relaxed structure and formation energy", "method": {"name": "r²SCAN", "program": "dft", "known_error": "On alloys and other crystals with few anions or none in our tests, it missed measured formation enthalpies by 0.05 eV per atom and volumes by 1.5% on average. Its competing phases and elements may have used one too. Put on one zero, their energies agreed within 0.13 meV per atom in nine of ten, but about one magnetic run in fifty ended in another state."}, "notes": ["A learned potential took the relaxation's first steps, and DFT finished it. No distortion of lower symmetry was looked for, except any that an order of spins or orbitals brings, so the crystal may be unstable against one.", "The hull is built from a list of measured and predicted phases of these elements, in the same method. Most of those were relaxed by a learned potential and then loosely by DFT, which in a few left the potential's cell as it was.", "In our tests the cohesive energies of 22 transition metals missed by 0.4 eV per atom on average, and a compound carries its elements' errors in proportion.", "Our list of phases has no other structure of this formula, so none was compared.", "In an intermetallic compound, boride, carbide or silicide of a transition metal, the gap in r²SCAN can be too wide as well as too narrow."], "caution": "Some of these results are doubtful; see the notes after them.", "values": {"formation_energy_eV_per_atom": -0.537, "energy_above_hull_meV_per_atom": 0, "cohesive_energy_eV_per_atom": 3.1, "band_gap_eV": 0.48, "gap_is_direct": false, "least_direct_gap_eV": 0.66, "density_g_per_cm3": 7.9, "volume_Å3_per_atom": 14.33, "magnetic_order": "none", "dimensions_of_bonding": 3, "is_polar": false, "nearest_neighbours_Å": {"Zn–Zn": 2.46, "Rh–Zn": 2.9, "Sc–Zn": 2.91}, "neighbours": {"Sc": "12 Zn at 2.91 Å and 4 Rh at 3.03 Å", "Rh": "12 Zn at 2.90 Å and 4 Sc at 3.03 Å", "Zn": "6 Zn (3 at 2.46 and 3 at 2.49 Å), 3 Rh at 2.90 Å and 3 Sc at 2.91 Å [icosahedron]"}, "lowest_mixture_of_other_formulas": [{"formula": "ScZn3", "space_group": "Pnma", "share_of_atoms": 0.476, "formation_energy_eV_per_atom": -0.359, "structure_is_by_analogy": true}, {"formula": "RhZn3", "space_group": "I4/mmm", "share_of_atoms": 0.381, "formation_energy_eV_per_atom": -0.386, "structure_is_from": "Alexandria"}, {"formula": "Sc2Rh3Zn", "space_group": "P-3m1", "share_of_atoms": 0.143, "formation_energy_eV_per_atom": -0.936, "structure_is_from": "Alexandria"}], "energy_above_that_mixture_meV_per_atom": -85}, "structure": {"cell": {"a": 7.007}, "sites": [["Sc", "4a", 0, 0, 0], ["Rh", "4c", 0.25, 0.25, 0.25], ["Zn", "16e", 0.6243, 0.6243, 0.6243]], "relaxed_in": "r²SCAN", "before_relaxation": {"source": "a calculated one from the Alexandria database", "space_group": "F-43m", "cell": {"a": 7.088}, "sites": [["Sc", "4a", 0, 0, 0], ["Rh", "4c", 0.25, 0.25, 0.25], ["Zn", "16e", 0.6243, 0.6243, 0.6243]]}}, "notes_on_the_results": {"notes": ["With a gap as narrow as this crystal's, r²SCAN can put the wrong valley lowest, as it does in Ge.", "The formation energy is relative to hcp Sc (ferromagnetic in r²SCAN, unlike the real metal; the moments lower it by about 40 meV per atom), fcc Rh and hcp Zn.", "The relaxed crystal is itself among the listed phases, one from Alexandria.", "No moments survive from a start with parallel spins.", "The band gap is indirect, from W to X. The least direct gap lies at W."]}, "run_times": {"relaxation_and_ground_state": ["The learned potential PET-MAD, first guess at the structure, which DFT may not use (6 atoms): 8 s on 4 vCPUs (Intel Xeon).", "r²SCAN single point, 2 runs (6 atoms): 8 s (432 k-points) and 9 s (5×5×5 k-mesh, spin-polarised) on 4 vCPUs (AMD EPYC).", "r²SCAN relaxation (6 atoms, 5×5×5 k-mesh, 5 steps): 10 s on 4 vCPUs (AMD EPYC).", "r²SCAN single point with band energies, 3 runs (6 atoms, 7×7×7 k-mesh): from 6 s (bands at 69 k-points) to 9 s (bands at 6 k-points) on 4 vCPUs (AMD EPYC), summing to 22 s.", "Together these used 3.8 vCPU-minutes."]}}